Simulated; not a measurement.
{"formula": "Mg3HgSe4", "space_group": "P-43m", "property": "point defect", "of": {"defect": "Li on Hg's site"}, "method": {"name": "HSE06 supercell at one k-point, with the atoms held where r²SCAN+rVV10 left them after a search in PBEsol, and corrected for its size", "program": "VASP 6.6.1, with our DFT code for the band gap and the permittivities, and pydefect 0.10.1 for the correction", "known_error": "Only two deep acceptors' levels were checked, which were 0.06 and 0.13 eV deeper than measured; it binds localised holes less deeply than our study in r²SCAN, by up to 2 eV in the widest gaps."}, "notes": ["Charges from +1 to −1 were calculated, in a supercell of 48 atoms whose images lie 10.4 Å apart. There, at one mean-value k-point, away from Γ, VASP relaxed ten defect structures with PBEsol, and then, with r²SCAN+rVV10, the best at each charge that the defect held. A relaxation stops, often at its first step in the second functional, once it is predicted to gain under 4 meV more in the first or 8 meV in the second, and that gain is counted. One that runs out of steps may have up to 50 meV left. The size correction (after Kumagai and Oba) uses a static permittivity of 9.2.", "This Li has no valence electron left to give once the defect's charge is −1, so at +1 the further holes are on the host's atoms. Only the nearest neighbours are listed, so longer bonds may be left out.", "The remaining notes are on the crystal's structure and ground state.", "The gap in r²SCAN+rVV10 is typically 20 to 30% too narrow, by our tests.", "With spin–orbit coupling a gap in r²SCAN+rVV10 is usually too narrow, so it needn't be nearer the real one than the gap without."], "caution": "Some of these results are doubtful; see the notes after them.", "structure": {"cell": {"a": 5.979}, "sites": [["Mg", "3c", 0, 0.5, 0.5], ["Hg", "1a", 0, 0, 0], ["Se", "4e", 0.2575, 0.2575, 0.2575]], "relaxed_in": "r²SCAN+rVV10", "starting_structure": "a calculated one, made by putting other elements into a structure from the Materials Project or the Crystallography Open Database and relaxing it with the learned potential PET-OMat"}, "values": {"host_band_gap_eV": 2.33, "stable_charges": null, "transition_levels": [{"charges": "+1/-1", "above_valence_band_eV": null, "below_conduction_band_eV": null}]}, "ground_state": {"method": "r²SCAN+rVV10", "program": "our DFT code", "energy_above_hull_meV_per_atom": 31, "magnetic_order": "none"}, "notes_on_the_results": {"notes": ["VASP then ran HSE06 on three of the defect's structures and on the perfect cell, with the atoms held. Those are the states that were stable in r²SCAN or might become so, and the hybrid hasn't tested any other charge. The valence-band top is the perfect cell's highest level, moved by r²SCAN's step from its k-point to the true top, and the gap of 2.3 eV is HSE06's by our DFT code. These values leave out spin–orbit coupling, which narrows the ground state's gap by 0.12 eV.", "As the Fermi level rises through the gap, the defect's charge seems to go from +1 to −1. (+1/−1) isn't settled: at a charge of 0, the study in r²SCAN, with self-interaction taken out, traps its hole, and the hybrid binds it less than that study does, and by under 0.6 eV if at all, on a structure from that study. Whatever that state's energy, the charges +1 and −1 cross 0.36 eV above the valence-band top and 1.97 eV below the conduction-band bottom, so the acceptor level is at least that deep. The charge of +1 may not be stable at all, since the state at a charge of 0 may lie lower.", "Counting from the valence-band top, the study from r²SCAN+rVV10's energies, in the same gap, has (0/−1) at 0.63 eV. That study's energy at a charge of 0 isn't plain r²SCAN's, whose self-interaction tends to spread a carrier. The trapped hole's energy is taken from its orbital, as calculated in the same structure without that carrier.", "At a charge of −1, it has 4 Se at 2.55 Å, where Hg had 4 Se at 2.67 Å. At a charge of +1, it has 4 Se at 2.42 to 2.60 Å, where Hg had 4 Se at 2.67 Å, and lies 0.5 Å off the site, and 2 Se atoms have moved 1.0 Å off their sites, and two Se have formed a bond of 2.42 Å.", "With self-interaction taken out, the study in r²SCAN traps a hole 0.63 eV from the valence-band top, at a charge of 0. Methods can differ by half an eV or more on such a carrier, even on one structure.", "These further numbers aren't settled. A state at a charge of 0 isn't counted, since a carrier is bound less than in r²SCAN with its self-interaction taken out. If it is counted, then by HSE06's own states, at +1, 0 and −1, the metastable (0/−1) lies 0.26 eV above the valence-band top.", "No starting structure put a second hole into the first one's distortion, so a state with two may lie lower than any here, which would deepen its level or add one.", "Another form of this crystal is 1 meV per atom lower, so this one may be unstable to a distortion that this supercell can't hold."]}, "run_times": {"this_property": ["Our DFT code, r²SCAN single point, 2 runs (8 atoms): 7 s (54 k-points) and 8 s (256 k-points) on 4 vCPUs.", "Our DFT code, r²SCAN single point with band energies, 2 runs (8 atoms, 54 k-points): 6 s (bands at 2 k-points) and 9 s (bands at 19 k-points) on 4 vCPUs.", "Our DFT code, HSE06 single point (8 atoms, 54 k-points): 16 s on 16 vCPUs (AMD EPYC).", "Our DFT code, r²SCAN single point with band energies (8 atoms, 5×5×5 k-mesh, bands at 4 k-points): 8 s on 4 vCPUs (Intel Xeon 6975P-C).", "Our DFT code, r²SCAN DFPT Γ-point phonons, permittivity and Born charges with their ground state (8 atoms, 5×5×5 k-mesh, further k-points of its own for the field's response): 93 s on 4 vCPUs (Intel Xeon 6975P-C).", "pydefect, finite-size charge corrections, 15 runs: 2 to 3 s each on 4 vCPUs (AMD EPYC), summing to 40 s.", "Its runs, timed or not, include those on the perfect crystal, and the semilocal search for the defect's structures."]}}